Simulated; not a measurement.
{"what": "the O 1s XPS line, atom by atom", "series": ["the O 1s line in this stack, by the atom's bonds and depth, with typical atoms of the commonest and the most unlike bondings", "the O 1s line of O in each bonding at an interface, from that of the amorphous GeO₂ there, by the stack"], "stack": "GeO₂ on Ge(110)", "model": "The clean cell has 202 atoms and is 11.4 × 12.0 Å in the plane. It repeats 16 Å of Ge and 12 Å of amorphous GeO₂, with no vacuum. In the plane the Ge has r²SCAN's lattice constant (a = 5.677 Å). The film is one small, fully bonded network of about 3.7 g/cm³, which stands in for the glass. The channel's atoms with one, two and three bonds to O number 10, 0 and 1 at interface 1, and 10, 0 and 1 at interface 2. The cell is one of 48 networks that were annealed by switching bonds under a model of springs, with four H atoms on chosen sorts of site. The learned potential PET-MAD relaxed the lowest, and r²SCAN chose among eight for a low energy, a clean gap, a small field in the channel and a usual density. The cell was aged until 47 anneals and pushes with PET-MAD proposed nothing that r²SCAN put 0.01 eV lower. r²SCAN then relaxed its atoms and its period. A real interface has many local structures, and this is only one.", "method": "XPS binding energies by ΔSCF in VASP 6.6.1, with plane waves to 420 eV and PAW potentials, in the screened hybrid HSE06, the meta-GGA r²SCAN and the GGA PBEsol, each self-consistent. A binding energy is the total energy with one core electron taken from one atom, less the ground state's, with the atoms held. The valence electrons relax about the hole. The hole is spherical and has no spin, and the other core electrons are frozen, so there are no multiplets, spin–orbit splittings, satellites or widths. The structures were relaxed beforehand in our DFT code's HSE06. The runs have the one k-point (¼, ¼, ¼). The electron leaves the cell, and the hole's periodic images are removed by this study's own solution of Komsa and Pasquarello's model, with the layers' calculated optical permittivities. That leaves a lone hole at its nearest interface, with the thick layer on each side going on for ever, and with any layer of under 8.5 Å between them as it is. No layer has free carriers. The PAW files are Ge_d_GW, H and O. VASP's warning from BRMIX comes once, as a charged cell's run starts from neutral atoms' densities, and is harmless there. Where mixing didn't settle, a run went on by direct minimisation, and any error from FEXCP is that first try's.", "known_errors": "Against measurements, this study's HSE06 values (r²SCAN's at metals) were off on average by 0.32 eV (28.4%) in 55 shifts of atoms at interfaces or defects (with the right sign in 50 of the 51 of 0.3 eV or more), 0.33 eV (12.1%) in 16 shifts between layers (with the right sign in 16 of the 16 of 0.3 eV or more) and 0.42 eV (42% of a typical shift of 1 eV) in 38 lines counted from another element's or from a metal's Fermi level. Our marks are 25% with nine right signs in ten for each of the first two groups, and 0.5 eV for the third. By those, the first misses. Without GeO₂'s values, whose miss led us to change Ge's PAW file, the first group was 0.29 eV (26.6%) off, and the first misses. 49 more measured values have no calculated one. A measured peak's assignment to a bonding is itself often inferred, and some were measured on another shell, as Ga's and Ge's 3d. Of the shifts in the first two groups, O's 12 were 0.50 eV (32.1%) off. As a test of the frozen core, HSE06's shifts between gas molecules were set against all-electron ΔSCF in PySCF: O 1s was, on average over 15 shifts, 0.02 eV (1%) off. In r²SCAN, a cell of twice the area moved six shifts in three clean stacks by up to 0.04 eV (4% of a shift of 1 eV), and a 4 × 4 mesh of k-points by up to 0.01. A shift between two layers includes this model's interface dipole. Its error can only be judged from the band offsets, which have the functional's own error too. In our DFT code's HSE06 its barrier for holes from Ge into amorphous GeO₂, as a mean over its interfaces, is 0.70 eV (17%) under the median of 3 laboratories' measurements, which span 0.9 eV.", "conventions": "A shift is positive where the binding energy is higher, and counts from a layer's mean line in the clean stack: O 1s from that of the amorphous GeO₂. A mean line is that of the layer's regular inner atoms, with their mean initial state and the mean screening of up to three of them. A shift's initial-state part is that of the core's Kohn–Sham level in the ground state, and its final-state part is the rest, which comes from how the hole is screened. Each binding energy is calculated as a difference from the same line in a gas, and put on an absolute scale by the measured O 1s at 539.9 eV in H₂O (as given in Huang, J. Chem. Theory Comput., 20, 7990, 2024). A shift uses no measured value. The valence edge of Ge is its bulk's, at the layer's middle in the clean stack, in each functional's own bands, and a crystal's includes spin–orbit coupling. Its distance from this cell's last filled level is our DFT code's, with r²SCAN's for PBEsol. A measurement from the Fermi level is higher by that level's height over the edge. An IAO charge is an atom's charge in our DFT code's intrinsic atomic orbitals, in HSE06, without the hole. Atoms keep their numbers in the clean stack. A depth counts from the plane that divides two layers, which an interface's own atoms can lie on either side of. Both interfaces are Ge(110) under GeO₂.", "mean_lines": [{"line": "O 1s", "layer": "amorphous GeO₂", "inner_atoms": 30, "of_which_a_hole_counts_in_the_mean": 3, "shift_eV": "the zero", "O 1s binding energy from the valence edge of Ge, eV": {"HSE06": 531.26, "r²SCAN": 531.46, "PBEsol": 531.68}, "standard_deviation_of_their_initial_state_shifts_in_PBEsol_eV": 0.12, "slope_of_the_layer's_initial_state_shifts_along_z_in_PBEsol_eV_per_nm": 0.1, "part of the line that is screening by the other layers, in the continuum model, eV": -0.2}], "atoms_with_a_hole": [{"atom": "O101", "place": "1.9 Å into the amorphous GeO₂ from interface 1", "bonds_angstrom": {"H102": 0.978, "Ge119": 1.726}, "bond_angles_degrees": [116], "iao_charge": -0.82, "O 1s shift, eV": {"HSE06": -0.33, "r²SCAN": -0.3, "PBEsol": -0.37}, "parts_of_PBEsol's_shift_eV": {"initial_state": -0.52, "final_state": 0.15}}, {"atom": "O191", "place": "5.6 Å into the amorphous GeO₂ from interface 2", "bonds_angstrom": {"Ge122": 1.736, "Ge104": 1.736}, "bond_angles_degrees": [143], "iao_charge": -0.85, "O 1s shift, eV": {"HSE06": 0.07, "r²SCAN": 0.07, "PBEsol": 0.05}, "parts_of_PBEsol's_shift_eV": {"initial_state": -0.02, "final_state": 0.07}}, {"atom": "O159", "place": "5.1 Å into the amorphous GeO₂ from interface 2", "bonds_angstrom": {"Ge107": 1.736, "Ge132": 1.74}, "bond_angles_degrees": [125], "iao_charge": -0.82, "O 1s shift, eV": {"HSE06": 0.12, "r²SCAN": 0.1, "PBEsol": 0.08}, "parts_of_PBEsol's_shift_eV": {"initial_state": 0.11, "final_state": -0.03}}, {"atom": "O155", "place": "5.1 Å into the amorphous GeO₂ from interface 2", "bonds_angstrom": {"Ge122": 1.75, "Ge127": 1.752}, "bond_angles_degrees": [120], "iao_charge": -0.84, "O 1s shift, eV": {"HSE06": -0.09, "r²SCAN": -0.1, "PBEsol": -0.12}, "parts_of_PBEsol's_shift_eV": {"initial_state": -0.08, "final_state": -0.04}}, {"atom": "O138", "place": "0.1 Å into the amorphous GeO₂ from interface 2", "bonds_angstrom": {"Ge131": 1.743, "Ge9": 1.793}, "bond_angles_degrees": [132], "iao_charge": -0.83, "O 1s shift, eV": {"HSE06": -0.79, "r²SCAN": -0.79, "PBEsol": -0.8}, "parts_of_PBEsol's_shift_eV": {"initial_state": 0.05, "final_state": -0.85}}], "agreement_of_the_functionals_on_those_shifts": {"margin": 0.1, "all methods": {"on_each_atom's_sign": {"agree": 2, "disagree": 0, "too_close_to_tell": 3}, "on_each_pair's_order": {"agree": 9, "disagree": 0, "too_close_to_tell": 1}}, "r²SCAN against HSE06": {"on_each_atom's_sign": {"agree": 2, "disagree": 0, "too_close_to_tell": 3}, "on_each_pair's_order": {"agree": 9, "disagree": 0, "too_close_to_tell": 1}, "mean_difference": 0.0, "mean_absolute_difference_as_percent_of_the_mean_size": 4.3, "mean_absolute_difference_in_changes_between_atoms_as_percent_of_their_mean_size": 5.0}, "PBEsol against HSE06": {"on_each_atom's_sign": {"agree": 2, "disagree": 0, "too_close_to_tell": 3}, "on_each_pair's_order": {"agree": 9, "disagree": 0, "too_close_to_tell": 1}, "mean_difference": -0.028, "mean_absolute_difference_as_percent_of_the_mean_size": 10.0, "mean_absolute_difference_in_changes_between_atoms_as_percent_of_their_mean_size": 3.6}}, "PBEsol's initial-state shifts of all the O atoms, with no hole": [{"layer": "amorphous GeO₂", "bonded_to": "two Ge", "atoms": 70, "mean_eV": 0.01, "range_eV": [-0.24, 0.33]}, {"layer": "amorphous GeO₂", "bonded_to": "one Ge and one H", "atoms": 1, "mean_eV": -0.52}], "median minutes for one hole on 32 CPUs, with each functional starting from the last one's orbitals": {"PBEsol": 6.1, "r²SCAN": 7.2, "HSE06": 49.4}, "run_times": ["single points of the ground state in VASP, in PBEsol, then r²SCAN, then HSE06 (202 atoms): 4,820 s on 32 vCPUs (AMD EPYC).", "single points with a core hole in VASP, in PBEsol, then r²SCAN, then HSE06, 5 runs (202 atoms): 3,496 to 5,198 s each on 32 vCPUs (AMD EPYC, Intel Xeon)."]}